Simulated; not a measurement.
{"formula": "MnAu6Ga", "space_group": "C2/m", "property": "orbital make-up of the electronic states", "method": {"name": "r²SCAN, with Löwdin's projections of the states", "program": "our DFT code", "known_error": "In our tests on 61 crystals, our DFT code and VASP agreed within 0.05 eV on a centre and 1 point on a share nine times in ten, but another choice of orbitals often changes a share by 10 to 60% of itself, and typically moves a centre by 0.1 eV, or by 0.3 for an early metal's d and 0.7 for a metal's p."}, "notes": ["Our DFT code projects the states on free atoms' orbitals, made orthogonal by Löwdin's method, and our own script averages over energy, so counts and shares are approximate.", "A shell's centre is the mean energy of the middle 80% of its filled states, over all its element's atoms, and its marks are the means around their 10% and 90% points. Its count includes its share of the bonds, so a formally empty shell has one too.", "Energies are from the Fermi level, and states are counted down to −12 eV, or −17 for Ga 4s and Ga 4p. A shell may have gaps between its marks, so its centre is a mean and needn't be a level. Weight in a distant band can pull a mark far out, and the centre too.", "Densities of states are of both spins, and are converged to about 5%, except beside narrow peaks and in dips. Those at the Fermi level are averaged over about 0.1 eV, so beside a steep edge they take in its tail.", "These states are calculated without spin–orbit coupling, which would split Au 5d.", "The remaining notes are on the crystal's structure and ground state.", "r²SCAN can give a metal moments that are too large, or that the real one lacks, and can choose the wrong order."], "caution": "Some of these results are doubtful; see the notes after them.", "values": {"filled_shells": {"Mn 3d": {"electrons_per_atom": 5.4, "centre_eV": -3.63, "lower_mark_eV": -5.6, "upper_mark_eV": -2.1}, "Au 5d": {"electrons_per_atom": 9.7, "centre_eV": -4.75, "lower_mark_eV": -6.6, "upper_mark_eV": -2.8}, "Ga 4s": {"electrons_per_atom": 1.5, "centre_eV": -6.57, "lower_mark_eV": -9.7, "upper_mark_eV": -1.0}, "Ga 4p": {"electrons_per_atom": 2.5, "centre_eV": -4.31, "lower_mark_eV": -7.7, "upper_mark_eV": -0.6}}, "states_at_the_fermi_level_per_eV_per_atom": 0.28, "mean_states_per_eV_per_atom_in_ranges_from_the_fermi_level": {"−1.5 to 0 eV": 0.29, "−0.3 to 0 eV": 0.29, "0 to 0.3 eV": 0.27, "0 to 1.5 eV": 0.33}, "shares_at_the_fermi_level_percent": {"Au 5d": 22, "Ga 4p": 19, "Mn 3d": 10, "Ga 4s": 4, "the rest": 44}, "states_at_the_fermi_level_per_eV_per_atom_of_its_element": {"Mn 3d": 0.22, "Au 5d": 0.084, "Ga 4s": 0.1, "Ga 4p": 0.44}}, "structure": {"cell": {"a": 9.289, "b": 4.125, "c": 7.735, "beta": 112.06}, "sites": [["Mn", "2a", 0, 0, 0], ["Au", "4i", 0.2165, 0, 0.3637], ["Au", "4i", 0.2625, 0, 0.8805], ["Au", "4i", 0.4832, 0, 0.2626], ["Ga", "2c", 0, 0, 0.5]], "relaxed_in": "r²SCAN", "starting_structure": "a calculated one from the Alexandria database"}, "ground_state": {"method": "r²SCAN", "program": "our DFT code", "energy_above_hull_meV_per_atom": 36, "magnetic_order": "ferromagnetic", "kind_of_order_is_decided_in_this_method": false}, "notes_on_the_results": {"notes": ["Within 1.5 eV of the Fermi level the density of states, per eV and atom and averaged over about 0.1 eV, is highest (0.62) at the upper end of that range. Within 1.5 eV of the Fermi level it is lowest (0.24) at +0.80 eV.", "The rest of the states lies in shells that aren't named, such as most elements' outer s, or in no orbital, as between the atoms. At the Fermi level it is so large that the named shells are a poor description. Most metals' empty p shells aren't projected on, so their neighbours' counts and shares take in part of that weight.", "The remaining notes are on the crystal's structure and ground state.", "The magnetic order is undecided, since the lowest states are too close to rank with confidence."]}, "run_times": {"this_property": ["Our DFT code, r²SCAN single point with density of states (8 atoms, 10×10×10 k-mesh, 19×19×19 k-mesh for the density of states, spin-polarised): 3.3 min on 16 vCPUs (AMD EPYC)."]}}